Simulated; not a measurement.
{"formula": "Sc5AsSe5", "space_group": "C2/m", "property": "plasma frequency and Fermi velocity", "method": {"name": "r²SCAN", "program": "The DFT code and BoltzTraP2 26.3.1", "known_error": "In our tests on 28 metals, its plasma frequencies missed the measured ones by 13% in the median and were mostly too high, most of all in the magnets Fe and FeSn, at 1.7 and 2.6 times the measured."}, "notes": ["BoltzTraP2 interpolated the bands from 614 irreducible k-points. The sums over the Fermi surface are at 300 K, without spin–orbit coupling. The plasma frequency is Drude's, unscreened. All electrons are taken to have one mean free path λ, which isn't calculated. Correlations that make electrons heavier are left out."], "structure": {"cell": {"a": 12.175, "b": 5.445, "c": 7.668, "beta": 108.36}, "sites": [["Sc", "2a", 0, 0, 0], ["Sc", "4i", 0.3379, 0, 0.6681], ["Sc", "4i", 0.3402, 0, 0.1714], ["As", "2b", 0, 0.5, 0], ["Se", "2d", 0, 0.5, 0.5], ["Se", "4i", 0.1686, 0, 0.334], ["Se", "4i", 0.1694, 0, 0.8357]], "relaxed_in": "r²SCAN", "starting_structure": "a calculated one from the Alexandria database"}, "values": {"plasma_frequency_eV": 3.41, "rms_fermi_velocity_1e5_m_per_s": 5.37, "resistivity_times_mean_free_path_1e-16_ohm_m2": 23.6, "lowest_plasma_frequency_eV": 2.93, "highest_plasma_frequency_eV": 3.69, "resistivity_times_mean_free_path_along_best_axis_1e-16_ohm_m2": 20.8, "resistivity_times_mean_free_path_along_worst_axis_1e-16_ohm_m2": 29.9}, "ground_state": {"method": "r²SCAN", "program": "dft", "energy_above_hull_meV_per_atom": 0, "magnetic_order": "none"}, "notes_on_the_results": {"notes": ["The plasma frequency is 3.69 eV along b, 3.57 at 9° from the normal to the ab plane and 2.93 at 9° from a, with a root mean square of 3.41.", "The resistivity times λ is 20.8 × 10⁻¹⁶ Ω m² along b, 22.0 at 6° from the normal to the ab plane and 29.9 at 6° from a, with a harmonic mean of 23.6."]}, "run_times": {"this_property": ["r²SCAN single point with band energies, 5 runs (11 atoms, 200 k-points): from 11 s (bands at 86 k-points) to 27 s (bands at 614 k-points) on 16 vCPUs (AMD EPYC), summing to 88 s.", "BoltzTraP2, band interpolation and Boltzmann transport, 3 runs (11 atoms, 5 bands): from 5 s (86 irreducible k-points) to 5 s (614 irreducible k-points) on 4 vCPUs (Intel Xeon), summing to 15 s.", "Together these used 24 vCPU-minutes."]}}